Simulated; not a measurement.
{"formula": "HgGa2S4", "space_group": "I-4", "property": "relaxed structure and ground state", "method": {"name": "PBEsol", "program": "dft", "in_general": "The crystal is relaxed with density functional theory in a plane-wave PAW code, using PBEsol, a GGA functional, with spin. DFT starts from a learned potential's guess (PET-MAD or PET-OMat) where that lies near the starting structure, and from the starting structure too where the guess goes far. A few collinear magnetic orders are tried wherever a moment survives, and the relaxation keeps the starting symmetry unless such an order lowers it. All this is at 0 K, for perfectly ordered crystals, without zero-point energy, spin–orbit coupling, a Hubbard U or long-range dispersion forces."}, "values": {"volume_Å3_per_atom": 22.22, "density_g_per_cm3": 5.0, "formation_energy_eV_per_atom": -0.575, "band_gap_eV": 1.6, "least_direct_gap_eV": 1.6, "magnetic_order": "none"}, "structure": {"cell": {"a": 5.512, "c": 10.238}, "sites": [["Hg", "2a", 0, 0, 0], ["Ga", "2b", 0, 0, 0.5], ["Ga", "2c", 0, 0.5, 0.25], ["S", "8g", 0.2267, 0.234, 0.6384]], "relaxed_in": "PBEsol", "starting_structure": "a measured one from the Crystallography Open Database", "before_relaxation": {"space_group": "I-4", "cell": {"a": 5.511, "c": 10.239}, "sites": [["Hg", "2a", 0, 0, 0], ["Ga", "2b", 0, 0, 0.5], ["Ga", "2c", 0, 0.5, 0.25], ["S", "8g", 0.2282, 0.2325, 0.6374]]}}, "measured": ["Measured at an unlisted temperature: a = 5.511 Å and c = 10.239 Å (Schwer and Krämer, Zeitschrift für Kristallographie 190, 103, 1990; COD 8104319). The relaxed volume is the same. In the measured cell, the relaxed fractional coordinates put every atom within 0.02 Å of its measured place."], "notes_on_the_results": {"notes": ["Relaxed HgGa₂S₄: space group I-4, 7 atoms in the primitive cell, 22.22 Å³ per atom, 5.00 g/cm³", "Neighbours: Hg has 4 S at 2.54 Å [HgS₄ tetrahedron]. Ga1 has 4 S at 2.29 Å [GaS₄ tetrahedron, angles 103 to 113°]. Ga2 has 4 S at 2.29 Å [GaS₄ tetrahedron, angles 104 to 120°]. S has 2 Ga at 2.29 Å (111° apart) and 1 Hg at 2.54 Å. The shortest Hg–Ga distance is 3.76 Å and Ga–Ga 3.76 Å.", "Formation energy: −0.575 eV per atom, from solid Hg (space group R-3m), α-Ga (space group Cmce) and orthorhombic S₈ (space group Fddd).", "Magnetism: no moments survive from a start with parallel spins.", "Band gap (PBEsol): 1.60 eV, direct, at Γ."]}, "run_times": {"this_calculation": ["PBEsol single point, 2 runs (7 atoms): 5 s (4×4×4 k-mesh, spin-polarised) and 9 s (245 k-points) on 4 vCPUs (AMD EPYC).", "PBEsol relaxation (7 atoms, 4×4×4 k-mesh, 6 steps): 13 s on 4 vCPUs (AMD EPYC).", "PBEsol single point with band energies, 2 runs (7 atoms, 4×4×4 k-mesh): 4 s (bands at 3 k-points) and 8 s (bands at 80 k-points) on 4 vCPUs (AMD EPYC).", "Together these used 2.6 vCPU-minutes."]}}